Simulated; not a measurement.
{"formula": "Li3Cd2IrO6", "space_group": "C2/m", "property": "Bader charges", "method": {"name": "r²SCAN, with Bader's analysis of the density", "program": "our DFT code", "known_error": "In our tests on over 100 crystals, our DFT code's and VASP's mean charges of an element differed by 0.01 e in the median, and by about 0.3 e at most, in perchlorates, where our DFT code's match a calculation with all the electrons."}, "notes": ["A Bader charge is not an oxidation state: in a salt it's usually smaller, and in an alloy it also counts how the atoms share the space.", "Our own script averages the atoms' charges, and gives any maximum of the density on a bond between two like atoms of a non-metal or metalloid to those atoms.", "Electrons between the atoms, as in an electride, count as an atom's unless the density has a maximum there.", "The values leave out spin–orbit coupling.", "The remaining notes are on the crystal's structure and ground state.", "The ground state's two gaps alone don't show whether spin–orbit coupling has inverted the bands.", "Without a U, r²SCAN can turn an insulating oxide or halide with moments into a metal.", "The magnetic orders were compared without spin–orbit coupling, which is strong on Ir, and can change which is lowest.", "r²SCAN can give a metal moments that are too large, or that the real one lacks, and can choose the wrong order."], "caution": "The crystal's structure or ground state is in some doubt; see the notes after the results.", "structure": {"cell": {"a": 5.484, "b": 9.925, "c": 5.131, "beta": 109.01}, "sites": [["Li", "2a", 0, 0, 0], ["Li", "4g", 0, 0.3698, 0], ["Cd", "4h", 0, 0.1715, 0.5], ["Ir", "2d", 0, 0.5, 0.5], ["O", "4i", 0.2727, 0, 0.7319], ["O", "8j", 0.215, 0.3594, 0.7406]], "relaxed_in": "r²SCAN", "starting_structure": "a calculated one, made by putting other elements into a structure from the Materials Project or the Crystallography Open Database and relaxing it with the learned potential PET-OMat"}, "values": {"mean_charges_e": {"Li": 0.91, "Cd": 1.24, "Ir": 1.97, "O": -1.2}, "mean_basin_volumes_Å3": {"Li": 3.3, "Cd": 14.4, "Ir": 11.1, "O": 13.7}}, "ground_state": {"method": "r²SCAN", "program": "our DFT code", "energy_above_hull_meV_per_atom": 70, "magnetic_order": "antiferromagnetic", "kind_of_order_is_decided_in_this_method": false}, "notes_on_the_results": {"notes": ["The remaining notes are on the crystal's structure and ground state.", "The magnetic order is undecided, since the lowest states are too close to rank with confidence.", "By the formula's charges, its Ir has four 5d electrons, and in an octahedron spin–orbit coupling usually leaves such an ion with no moment (J = 0). So the real crystal may well have no moments on Ir, and no order of them. In our tests K₂OsBr₆ and Ba₂YIrO₆ kept their moments even with the coupling, though both are really non-magnetic (Warzanowski et al., doi:10.1103/PhysRevB.108.125120, 2023; and Hammerath et al., arXiv:1707.06027, 2017)."]}, "run_times": {"this_property": ["Our DFT code, r²SCAN single point with Bader charges (24 atoms, 384 k-points, spin-polarised): 1.9 min on 16 vCPUs (Intel Xeon)."]}}